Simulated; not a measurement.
{"formula": "NaMgVCl6", "space_group": "P-31c", "property": "refractive index and optical absorption", "method": {"name": "r²SCAN+U by independent particles, moved to HSE06's gap, without excitons, local fields, phonons or spin–orbit coupling", "program": "dft", "known_error": "We have no test on magnets, and in our tests on 54 other crystals with direct gaps over 1.2 eV, it missed the refractive index measured below the gap by 3% on average."}, "notes": ["In a magnet one shift for all transitions is crude, and those within an ion's own shell, which colour many such crystals, are missing.", "The onsets share the error of HSE06's gap. In our tests on 44 magnetic insulators of 3d metals, HSE06 missed the measured gap, mostly an edge of absorption, by 0.7 eV on average, and was usually too wide.", "The remaining notes are on the crystal's structure and ground state.", "In our tests on five chlorides and bromides, the gap in r²SCAN with a U was up to 1.5 eV too narrow.", "r²SCAN+U can choose the wrong magnetic order, or give one to a crystal that really has none."], "caution": "The crystal's structure or ground state is in some doubt; see the notes after the results.", "structure": {"cell": {"a": 6.315, "c": 12.161}, "sites": [["Na", "2b", 0, 0, 0], ["Mg", "2c", "1/3", "2/3", 0.25], ["V", "2d", "2/3", "1/3", 0.25], ["Cl", "12i", 0.012, 0.3639, 0.6377]], "relaxed_in": "r²SCAN+U (U = 1 eV on V)", "starting_structure": "a calculated one from the Alexandria database"}, "values": {"refractive_index_at_long_wavelengths": 1.75, "electronic_permittivity": 3.07, "refractive_index_at_589_nm": 1.79, "refractive_index_at_589_nm_by_polarisation": {"across c": 1.8, "along c": 1.77}, "birefringence_at_long_wavelengths": 0.027, "birefringence_at_589_nm": 0.03, "abbe_number": 24, "onset_of_direct_absorption_at_1_per_μm_eV": 3.03, "onset_above_band_gap_eV": 0.17, "onset_of_direct_absorption_at_10_per_μm_eV": 4.57, "direct_absorption_at_589_nm_per_μm": 0, "efficiency_of_an_ideal_solar_cell_0.5_μm_thick_by_direct_absorption_percent": 2.2}, "ground_state": {"method": "r²SCAN+U", "program": "dft", "energy_above_hull_meV_per_atom": 0, "magnetic_order": "ferromagnetic", "kind_of_order_is_decided_in_this_method": false}, "notes_on_the_results": {"notes": ["Every transition is moved up by 1.44 eV, which makes the least direct gap 3.00 eV, as in HSE06. The band gap in HSE06 is 2.86 eV, and without phonons nothing is absorbed between the two.", "The transition across r²SCAN+U's least direct gap, at M, is forbidden or nearly so: its Kane energy 2|p|²/m is under 0.01 eV. No transition at that point up to 3.0 eV higher has a mean Kane energy of 1 eV.", "The polarisations' onsets lie close together: their spread, from where one reaches 1 per μm to where all do, is 0.01 eV.", "Up to 10 eV, the mean ε₂, smoothed by 0.1 eV, has 6 peaks, of which the lowest in energy and the most prominent are 0.64 at 4.1 eV, 1.3 at 5.8 eV, 2.3 at 6.4 eV and 3.1 at 7.3 eV.", "Sunlight (AM1.5G) offers 2.7 mA/cm² above the band gap of 2.86 eV, of which a film 500 nm thick on a mirror, with no reflection at its front, absorbs 1.0 by direct transitions. With only the radiative loss of a perfect absorber with that gap, a film's efficiency would be 2.2%.", "The remaining notes are on the crystal's structure and ground state.", "The magnetic order is undecided, since the lowest states are too close to rank with confidence.", "The gap depends on the order: in r²SCAN+U and on the same k-points, another state, with opposed spins and no net moment, has a gap that is 0.17 eV wider."]}, "run_times": {"this_property": ["HSE06 single point (18 atoms, 32 k-points, spin-polarised): 72 s on 16 vCPUs (Intel Xeon).", "r²SCAN+U single point with independent-particle optics (18 atoms, 108 k-points, 164 bands, k·p interpolation between the k-points, spin-polarised): 43 s on 16 vCPUs (Intel Xeon).", "r²SCAN+U single point with independent-particle optics (18 atoms, 108 k-points, 1 k-point for the optics, 41 empty bands, spin-polarised): 42 s on 16 vCPUs (Intel Xeon).", "Together these used 42 vCPU-minutes."]}}